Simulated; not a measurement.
{"formula": "GdSCl", "space_group": "P2_1/c", "property": "relaxed structure and formation energy", "method": {"name": "r²SCAN+rVV10", "program": "dft"}, "notes": ["A learned potential took the relaxation's first steps, and DFT finished it. No distortion of lower symmetry was looked for, except any that an order of spins or orbitals brings, so the crystal may be unstable against one.", "The hull is built from a list of measured and predicted phases of these elements, in the same method. Most of those were relaxed by a learned potential and then loosely by DFT, which in a few left the potential's cell as it was.", "The gap in r²SCAN+rVV10 is typically 20 to 30% too narrow, by our tests.", "r²SCAN+rVV10 can choose the wrong magnetic order, or give one to a crystal that really has none."], "caution": "Some of these results are doubtful; see the notes after them.", "values": {"formation_energy_eV_per_atom": -2.528, "energy_above_hull_meV_per_atom": 1, "cohesive_energy_eV_per_atom": 5.42, "band_gap_eV": 2.82, "gap_is_direct": true, "least_direct_gap_eV": 2.82, "density_g_per_cm3": 4.97, "volume_Å3_per_atom": 25.02, "magnetic_order": "antiferromagnetic", "kind_of_order_is_decided_in_this_method": false, "net_moment_μB_per_formula_unit": 0.0, "dimensions_of_bonding": 3, "is_polar": false, "nearest_neighbours_Å": {"Gd–S": 2.74, "Gd–Cl": 2.81}, "neighbours": {"Gd": "4 S (3 at 2.74 and 1 at 2.76 Å) and 3 Cl (1 at 2.81, 1 at 2.82 and 1 at 2.88 Å)", "S": "4 Gd (3 at 2.74 and 1 at 2.76 Å)", "Cl": "3 Gd (1 at 2.81, 1 at 2.82 and 1 at 2.88 Å)"}, "lowest_mixture_of_other_formulas": [{"formula": "Gd3S2Cl5", "space_group": "Pnma", "share_of_atoms": 0.667, "formation_energy_eV_per_atom": -2.598, "structure_is_by_analogy": true}, {"formula": "Gd2S3", "space_group": "Pnma", "share_of_atoms": 0.333, "formation_energy_eV_per_atom": -2.392, "structure_is_from": "the Materials Project"}], "energy_above_that_mixture_meV_per_atom": 1}, "structure": {"cell": {"a": 6.649, "b": 6.739, "c": 6.817, "beta": 100.59}, "sites": [["Gd", "4e", 0.1891, 0.0442, 0.2929], ["S", "4e", 0.0647, 0.7419, 0.5115], ["Cl", "4e", 0.4334, 0.1562, 0.6709]], "relaxed_in": "r²SCAN+rVV10", "before_relaxation": {"source": "a calculated one from the Open Quantum Materials Database", "space_group": "P2_1/c", "cell": {"a": 6.69, "b": 6.746, "c": 6.846, "beta": 100.75}, "sites": [["Gd", "4e", 0.1886, 0.0441, 0.2936], ["S", "4e", 0.0636, 0.7417, 0.5115], ["Cl", "4e", 0.4353, 0.1618, 0.6654]]}}, "notes_on_the_results": {"notes": ["Through its 4 S and 3 Cl, Gd shares edges with 7 Gd, and corners with 4 Gd.", "The formation energy is relative to ferromagnetic hcp Gd, orthorhombic S₈ and Cl₂ molecules.", "Another structure of this formula, one built by analogy with a form of CeSCl, in space group Pbca, lies 11 meV per atom above the crystal.", "The magnetic order is undecided, since the lowest states are too close to rank with confidence.", "The gap depends on the order: in r²SCAN+rVV10 and on the same k-points, another state, with a net moment of 3.5 μB per formula unit, has a gap that is 0.06 eV narrower.", "The band gap is direct, at a point near k = (0, 0.42, 0). Here k is in the reciprocal axes of the conventional cell."], "on_the_method": {"known_error": "On compounds with a large volume per atom in our tests, it missed measured formation enthalpies by 0.06 eV per atom and volumes by 1.7% on average. Its competing phases and elements may have used any of our builds. Put on one zero, their energies agreed within 0.13 meV per atom in nine of ten, but about one magnetic run in fifty ended in another state."}}, "run_times": {"relaxation_and_ground_state": ["The learned potential PET-OMat, first guess at the structure, which DFT may not use (12 atoms): 11 s on 4 vCPUs (AMD EPYC).", "r²SCAN+rVV10 single point, 9 runs (12 atoms, spin-polarised): from 17 s to 29 s (both of those: 3×3×3 k-mesh, light settings) on 4 vCPUs (Intel Xeon), summing to 3.2 min.", "r²SCAN+rVV10 single point, 11 runs (spin-polarised): from 4 s (24 atoms, 12 k-points, light settings) to 34 s (12 atoms, 126 k-points) on 16 vCPUs, summing to 2.5 min.", "r²SCAN+rVV10 relaxation (12 atoms, 36 k-points, spin-polarised, 7 steps): 20 s on 16 vCPUs (Intel Xeon).", "r²SCAN+rVV10 single point with band energies, 3 runs (12 atoms, 126 k-points, spin-polarised): from 14 s (bands at 12 k-points) to 50 s (bands at 89 k-points) on 16 vCPUs, summing to 78 s.", "Together these used 80 vCPU-minutes."]}}